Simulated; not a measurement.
{"formula": "CuAlTeSe", "space_group": "Cc", "property": "point defect", "of": {"defect": "Mg on Al's site"}, "method": {"name": "r²SCAN supercell at one k-point, searched from several starting structures in PBEsol, corrected for its size, and set against HSE06's band edges", "program": "VASP 6.6.1, with our DFT code for the band edges and the permittivity, and pydefect 0.10.1 for the correction", "known_error": "Twenty-four acceptors' levels were 0.26 eV from measured ones on average, and mostly too deep; formation energies were 0.5 eV off for Schottky and Frenkel pairs, nearly all in halides, and a like calculation of neutral oxygen vacancies was 0.8 eV off."}, "notes": ["Charges from +1 to −1 were calculated, in a supercell of 48 atoms whose images lie 10.8 Å apart. There, at one mean-value k-point, away from Γ, VASP relaxed eight defect structures with PBEsol, and then, with r²SCAN, the best at each charge that the defect held. A relaxation stops, often at its first step in the second functional, once it is predicted to gain under 4 meV more in the first or 8 meV in the second, and that gain is counted. One that runs out of steps may have up to 50 meV left. The size correction (after Kumagai and Oba) uses a static permittivity of 9.6 to 9.9 by axis.", "Only the nearest neighbours are listed, so longer bonds may be left out.", "The remaining notes are on the crystal's structure and ground state.", "r²SCAN puts Cu's and Ag's filled d levels too high, so such a compound's gap is typically 0.6 to 1.1 eV too narrow, and can close."], "values": {"host_band_gap_eV": 2.16, "stable_charges": [0, -1], "transition_levels": [{"charges": "0/-1", "above_valence_band_eV": 0.07, "below_conduction_band_eV": 2.09, "kind": "shallow acceptor"}], "formation_energy_with_fermi_level_at_valence_band_top_eV": {"0": 1.2, "-1": 1.27}, "formation_energy_with_fermi_level_in_mid_gap_eV": 0.19, "growth_for_these_energies": {"favours_the_defect": "most", "chemical_potentials_from_elements_at_0_K_eV": {"Mg": -2.26, "Al": -1.39}, "in_equilibrium_with": ["the phases into which the crystal would decompose, in its place", "solid CuAlSe₂ from the Materials Project", "solid CuAlTe₂ from the Materials Project", "solid CuTe from our own calculations", "solid Cu₇Te₄ from OQMD", "solid MgAl₂Se₄ (structure by analogy)"]}}, "structure": {"cell": {"a": 8.228, "b": 8.225, "c": 7.037, "beta": 124.99}, "sites": [["Cu", "4a", 0, 0.1375, 0], ["Al", "4a", 0.0245, 0.3869, 0.499], ["Te", "4a", 0.1355, 0.1218, 0.7498], ["Se", "4a", 0.1385, 0.3758, 0.2491]], "relaxed_in": "r²SCAN", "starting_structure": "a calculated one from the Open Quantum Materials Database"}, "ground_state": {"method": "r²SCAN", "program": "our DFT code", "energy_above_hull_meV_per_atom": 16, "magnetic_order": "none"}, "notes_on_the_results": {"notes": ["Aligned by the mean electrostatic potential, HSE06's valence-band top lies 0.59 eV below r²SCAN's, and its conduction-band bottom 0.06 eV above r²SCAN's, whose gap is 1.52 eV with the supercell's settings. These values leave out spin–orbit coupling, which narrows the ground state's gap by 0.05 eV. Unless it is said below, a deep level stays put while those edges move, so its depth changes by that edge's shift.", "The level (0/−1) is shallow: no deeper state of its hole was found by a search that began in PBEsol, and a hydrogen-like model with a calculated band mass of 0.47 free-electron masses binds it by roughly 0.068 eV.", "At a charge of −1, it has 2 Se at 2.53 Å and 2 Te at 2.74 Å, where Al had 2 Se at 2.43 Å and 2 Te at 2.62 Å.", "These energies put the crystal 16 meV per atom above its competing phases of other formulas, which is within the functional's error, so it is taken as level with them, which narrows the chemical potentials' range or fixes them.", "With the Fermi level less than 0.89 eV below the conduction-band bottom its energy is below zero, so it would form until it had pushed the Fermi level back."]}, "run_times": {"this_property": ["Our DFT code, r²SCAN single point (8 atoms, 60 k-points): 10 s on 4 vCPUs (Intel Xeon).", "Our DFT code, HSE06 single point with band energies (8 atoms, 60 k-points, bands at 3 k-points): 89 s on 16 vCPUs (Intel Xeon).", "Our DFT code, r²SCAN single point with band energies (8 atoms, 100 k-points, bands at 4 k-points): 20 s on 4 vCPUs (Intel Xeon).", "Our DFT code, r²SCAN DFPT Γ-point phonons, permittivity and Born charges with their ground state (8 atoms, 75 k-points, 320-point k-mesh for the density and further k-points of its own for the field's response): 83 s on 16 vCPUs (AMD EPYC).", "pydefect, finite-size charge corrections, 7 runs: 2 to 3 s each on 4 vCPUs (Intel Xeon), summing to 16 s.", "Its runs, timed or not, include those on the perfect crystal, and any on an element, but not those behind its hull of competing phases."]}}